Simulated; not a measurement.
{"formula": "La3Zn9Ga2", "space_group": "Immm", "property": "orbital make-up of the electronic states", "method": {"name": "r²SCAN, with Löwdin's projections of the states", "program": "our DFT code", "known_error": "In our tests on 61 crystals, our DFT code and VASP agreed within 0.05 eV on a centre and 1 point on a share nine times in ten, but another choice of orbitals often changes a share by 10 to 60% of itself, and typically moves a centre by 0.1 eV, or by 0.3 for an early metal's d and 0.7 for a metal's p."}, "notes": ["Our DFT code projects the states on free atoms' orbitals, made orthogonal by Löwdin's method, and our own script averages over energy, so counts and shares are approximate.", "A shell's centre is the mean energy of the middle 80% of its filled states, over all its element's atoms, and its marks are the means around their 10% and 90% points. Its count includes its share of the bonds, so a formally empty shell has one too.", "In our tests against measurement (in arXiv:1505.05245 and arXiv:2007.11150), r²SCAN put the d states of Zn and Cd 1.6 to 3.2 eV too high.", "Energies are from the Fermi level, and states are counted down to −12 eV, or −17 for La 5d, Zn 3d, Ga 4s and Ga 4p. A shell may have gaps between its marks, so its centre is a mean and needn't be a level. Weight in a distant band can pull a mark far out, and the centre too.", "Densities of states are of both spins, and are converged to about 5%, except beside narrow peaks and in dips. Those at the Fermi level are averaged over about 0.1 eV, so beside a steep edge they take in its tail.", "The rest of the states lies in shells that aren't named, such as most elements' outer s, or in no orbital, as between the atoms. Most metals' empty p shells aren't projected on, so their neighbours' counts and shares take in part of that weight.", "The d shell of La is wide enough to take in part of the neighbours' states, so its weight in the filled states and at the Fermi level can be too high.", "The f shell of La is empty in the free atom, so its count is mixed in from other states, and its weight in the filled states and at the Fermi level depends much on the projection."], "structure": {"cell": {"a": 4.462, "b": 9.352, "c": 13.154}, "sites": [["La", "2a", 0, 0, 0], ["La", "4i", 0, 0, 0.3052], ["Zn", "2d", 0.5, 0, 0.5], ["Zn", "8l", 0, 0.2768, 0.1428], ["Zn", "8l", 0, 0.3643, 0.3403], ["Ga", "4h", 0, 0.2105, 0.5]], "relaxed_in": "r²SCAN", "starting_structure": "a calculated one from the Alexandria database"}, "values": {"filled_shells": {"La 5d": {"electrons_per_atom": 2.9, "centre_eV": -2.11, "lower_mark_eV": -6.3, "upper_mark_eV": -0.2}, "La 4f": {"electrons_per_atom": 0.2, "centre_eV": -1.43, "lower_mark_eV": -5.1, "upper_mark_eV": -0.2}, "Zn 3d": {"electrons_per_atom": 9.9, "centre_eV": -7.35, "lower_mark_eV": -7.7, "upper_mark_eV": -6.9}, "Ga 4s": {"electrons_per_atom": 1.4, "centre_eV": -6.27, "lower_mark_eV": -8.6, "upper_mark_eV": -2.5}, "Ga 4p": {"electrons_per_atom": 3.0, "centre_eV": -2.64, "lower_mark_eV": -6.5, "upper_mark_eV": -0.4}}, "states_at_the_fermi_level_per_eV_per_atom": 0.54, "mean_states_per_eV_per_atom_in_ranges_from_the_fermi_level": {"−1.5 to 0 eV": 0.52, "−0.3 to 0 eV": 0.62, "0 to 0.3 eV": 0.47, "0 to 1.5 eV": 0.4}, "shares_at_the_fermi_level_percent": {"La 5d": 46, "Ga 4p": 14, "La 4f": 4, "Zn 3d": 1, "Ga 4s": 1, "the rest": 33}, "states_at_the_fermi_level_per_eV_per_atom_of_its_element": {"La 5d": 1.15, "La 4f": 0.11, "Zn 3d": 0.012, "Ga 4s": 0.046, "Ga 4p": 0.53}}, "ground_state": {"method": "r²SCAN", "program": "our DFT code", "energy_above_hull_meV_per_atom": 87, "magnetic_order": "none"}, "notes_on_the_results": {"notes": ["Within 1.5 eV of the Fermi level the density of states, per eV and atom and averaged over about 0.1 eV, is highest (0.66) at −0.25 eV. Within 1.5 eV of the Fermi level it is lowest (0.34) at +1.30 eV."]}, "run_times": {"this_property": ["Our DFT code, r²SCAN single point with density of states (14 atoms, 9×9×9 k-mesh, 16×16×16 k-mesh for the density of states): 1.7 min on 16 vCPUs (AMD EPYC)."]}}